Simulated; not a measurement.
{"formula": "Y3Cu4Al2", "space_group": "C2/m", "property": "electric field gradients and quadrupole couplings", "method": {"name": "r²SCAN", "program": "dft", "known_error": "In our tests on 74 crystals, 83 quadrupole couplings of various elements lay typically 10% from the measured ones, and within 25% four times in five, though small ones can be far off."}, "notes": ["The gradients are for atoms at rest. Vzz is the tensor's principal value of largest size. A coupling is the size of eQVzz/h, for the isotope's tabulated quadrupole moment Q (Stone, IAEA, INDC(NDS)-0833, 2021). A site's number counts its element's sites in the structure's order."], "caution": "Some of these results are doubtful; see the notes after them.", "values": {"sites": {"Y1": {"Vzz_1e21_V_per_m2": 3.71, "asymmetry": 0.96}, "Y2": {"Vzz_1e21_V_per_m2": 3.28, "asymmetry": 0.44}, "Cu1": {"Vzz_1e21_V_per_m2": 3.28, "asymmetry": 0.34, "Vzz_axis": "at 89° to its shortest bond (to Al)", "isotope": "63Cu", "quadrupole_coupling_size_MHz": 17.4, "highest_NQR_line_MHz": 8.88}, "Cu2": {"Vzz_1e21_V_per_m2": 7.33, "asymmetry": 0.1, "Vzz_axis": "at 79° to its shortest bond (to Al)", "isotope": "63Cu", "quadrupole_coupling_size_MHz": 39.0, "highest_NQR_line_MHz": 19.5}, "Al": {"Vzz_1e21_V_per_m2": 2.31, "asymmetry": 0.84, "isotope": "27Al", "quadrupole_coupling_size_MHz": 8.2, "highest_NQR_line_MHz": 2.22}}}, "structure": {"cell": {"a": 10.638, "b": 4.277, "c": 8.201, "beta": 113.36}, "sites": [["Y", "2a", 0, 0, 0], ["Y", "4i", 0.3637, 0, 0.303], ["Cu", "4i", 0.0848, 0, 0.4189], ["Cu", "4i", 0.2722, 0, 0.9311], ["Al", "4i", 0.3347, 0, 0.6637]], "relaxed_in": "r²SCAN", "starting_structure": "a calculated one from the Alexandria database"}, "ground_state": {"method": "r²SCAN", "program": "dft", "energy_above_hull_meV_per_atom": 38, "magnetic_order": "none"}, "notes_on_the_results": {"notes": ["By Löwdin's projections, Cu1's d orbitals hold 9.69 electrons, and dxy + dx²−y² − (dxz + dyz)/2 − dz² is −0.01, with z along the axis of Vzz; Cu2's d orbitals hold 9.70 electrons, and dxy + dx²−y² − (dxz + dyz)/2 − dz² is −0.01, with z along the axis of Vzz. These counts move charge from anions to cations, so they compare only between sites with like neighbours, and to about 0.03 electron. A positive imbalance makes Vzz more positive, but uneven p orbitals, which aren't counted, often outweigh it.", "At Y1, Y2 and Al, a coarser mesh of k-points may change the gradient by up to a quarter, or by 0.04 × 10²¹ V/m² where it is small.", "Where the asymmetry is near 1, Vzz's sign and axis say little."]}, "run_times": {"this_property": ["r²SCAN single point with electric field gradients, 2 runs (9 atoms): 19 s (1,152 k-points) and 40 s (2,673 k-points) on 16 vCPUs (AMD EPYC).", "r²SCAN single point (9 atoms, 525 k-points): 14 s on 16 vCPUs (AMD EPYC).", "Together these used 19 vCPU-minutes."]}}